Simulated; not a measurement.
{"formula": "Zr2SnSb3", "space_group": "P-4m2", "property": "electric field gradients and quadrupole couplings", "method": {"name": "r²SCAN", "program": "dft", "known_error": "In our tests on 74 crystals, 83 quadrupole couplings of various elements lay typically 10% from the measured ones, and within 25% four times in five, though small ones can be far off."}, "notes": ["Spin–orbit coupling is left out, which can move the gradients at and beside Sn and Sb. In our tests it moved some heavy elements' by next to nothing, and Bi's in Bi₂Se₃ by over half."], "caution": "Some of these results are doubtful; see the notes after them.", "values": {"sites": null}, "structure": {"cell": {"a": 4.072, "c": 8.767}, "sites": [["Zr", "2g", 0, 0.5, 0.2646], ["Sn", "1a", 0, 0, 0], ["Sb", "1b", 0.5, 0.5, 0], ["Sb", "2g", 0, 0.5, 0.6142]], "relaxed_in": "r²SCAN", "starting_structure": "a calculated one, made by putting other elements into a structure from the Materials Project or the Crystallography Open Database and relaxing it with the learned potential PET-OMat"}, "ground_state": {"method": "r²SCAN", "program": "dft", "energy_above_hull_meV_per_atom": 28, "magnetic_order": "none"}, "notes_on_the_results": {"notes": ["The gradients are for atoms at rest. Vzz is the tensor's principal value of largest size, in 10²¹ V/m², and η its asymmetry. C_Q is the size of eQVzz/h, for ¹²¹Sb, which has spin 5/2 and Q = −543 mb (Stone, IAEA, INDC(NDS)-0833, 2021). A site's number counts its element's sites in the structure's order. None is given as a value, since a gradient at Sb didn't settle.", "At Sb1, Vzz = −22.9 along c and η = 0, so ¹²¹Sb has C_Q = 301 MHz and its highest NQR line at 90.3 MHz.", "The gradient at Sb2 didn't settle, since its Vzz of about +0.63 changes by 0.32 on a coarser mesh of k-points.", "By Löwdin's projections, Sb1's p orbital along the axis of Vzz holds 1.34 electrons, and the two across it 1.05 each on average. These counts move charge from anions to cations, so they compare only between sites with like neighbours, and to about 0.03 electron. In our tests such counts followed large changes of a gradient, but not always those of about 10%.", "Vzz at other sites: Zr −2.84, Sn −26.3.", "At another element's site that isn't called unsure, a coarser mesh of k-points may change the gradient by up to a quarter, or by 0.04 × 10²¹ V/m² where it is small.", "The remaining notes are on the crystal's structure and ground state.", "The crystal lies 28 meV per atom above another structure of this formula, one from our own calculations in space group Pmc2_1."]}, "run_times": {"this_property": ["r²SCAN single point with electric field gradients (6 atoms, 2,700 k-points): 14 s on 16 vCPUs (AMD EPYC).", "r²SCAN single point with electric field gradients (6 atoms, 1,210 k-points): 27 s on 4 vCPUs (AMD EPYC).", "r²SCAN single point (6 atoms, 576 k-points): 22 s on 4 vCPUs (AMD EPYC).", "Together these used 7.0 vCPU-minutes."]}}